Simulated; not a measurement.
{"formula": "Na3Sb", "space_group": "P6_3/mmc", "property": "relaxed structure and ground state", "method": {"name": "BEEF-vdW", "program": "VASP 6.6.1", "in_general": "The crystal is relaxed with density functional theory in VASP, a plane-wave PAW code, using BEEF-vdW, a nonlocal van der Waals functional that was trained on molecules, solids and surfaces, with spin. DFT starts from a learned potential's guess (PET-MAD or PET-OMat) where that lies near the starting structure, and from the starting structure too where the guess goes far. A few collinear magnetic orders are tried wherever a moment survives, and the relaxation keeps the starting symmetry unless such an order lowers it. All this is at 0 K, for perfectly ordered crystals, without zero-point energy, spin–orbit coupling or a Hubbard U. VASP gives the energies, forces and stresses, and our own optimiser moves the atoms and the cell, with the stress corrected for the finite cutoff."}, "values": {"volume_Å3_per_atom": 29.9, "density_g_per_cm3": 2.65, "formation_energy_eV_per_atom": -0.441, "band_gap_eV": 0.45, "least_direct_gap_eV": 0.45, "magnetic_order": "none"}, "structure": {"cell": {"a": 5.377, "c": 9.552}, "sites": [["Na", "2b", 0, 0, 0.25], ["Na", "4f", "1/3", "2/3", 0.5823], ["Sb", "2c", "1/3", "2/3", 0.25]], "relaxed_in": "BEEF-vdW", "starting_structure": "a measured one from the Crystallography Open Database", "before_relaxation": {"space_group": "P6_3/mmc", "cell": {"a": 5.355, "c": 9.496}, "sites": [["Na", "2b", 0, 0, 0.25], ["Na", "4f", "1/3", "2/3", 0.583], ["Sb", "2c", "1/3", "2/3", 0.25]]}}, "measured": ["Measured at an unlisted temperature: a = 5.355 Å and c = 9.496 Å (Zeitschrift für Physikalische Chemie, Abteilung B: Chemie der Elementarprozesse, Aufbau der Materie 37, 323, 1937; COD 1010292). Cells that old were often given in kX units, and so may be 0.2% too short. The relaxed volume is 1.4% larger. In the measured cell, the relaxed fractional coordinates put every atom within 0.01 Å of its measured place."], "notes_on_the_results": {"notes": ["Relaxed Na₃Sb: space group P6_3/mmc, 8 atoms in the primitive cell, 29.90 Å³ per atom, 2.65 g/cm³", "Neighbours: Na1 has 3 Sb at 3.10 Å and 6 Na at 3.49 Å. Na2 has 4 Sb (1 at 3.17 and 3 at 3.49 Å) and 7 Na (1 at 3.20, 3 at 3.48 and 3 at 3.49 Å). Sb has 11 Na (3 at 3.10, 2 at 3.17 and 6 at 3.49 Å).", "Formation energy: −0.441 eV per atom, from bcc Na (space group Im-3m) and rhombohedral Sb (space group R-3m).", "Magnetism: no moments survive from a start with parallel spins.", "Band gap (BEEF-vdW): 0.45 eV, direct, at Γ."]}, "run_times": {"this_calculation": ["VASP, BEEF-vdW single point, 2 runs (8 atoms): 43 s (144 k-points) and 50 s (32 k-points, spin-polarised, light settings) on 16 vCPUs.", "The learned potential PET-OMat, finite-difference Hessian to precondition DFT's relaxation (8 atoms): 13 s on 4 vCPUs (AMD EPYC).", "VASP, BEEF-vdW relaxation (8 atoms, 75 k-points, 4 steps): 1.7 min on 16 vCPUs (Intel Xeon).", "VASP, BEEF-vdW single point with band energies (8 atoms, 144 k-points, bands at 67 k-points): 1.9 min on 16 vCPUs (AMD EPYC).", "Together these used 84 vCPU-minutes."]}}